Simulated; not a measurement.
{"formula": "CeMgPN", "space_group": "R-3m", "property": "Bader charges", "method": {"name": "r²SCAN, with Bader's analysis of the density", "program": "our DFT code", "known_error": "In our tests on over 100 crystals, our DFT code's and VASP's mean charges of an element differed by 0.01 e in the median, and by about 0.3 e at most, in perchlorates, where our DFT code's match a calculation with all the electrons."}, "notes": ["A Bader charge is not an oxidation state: in a salt it's usually smaller, and in an alloy it also counts how the atoms share the space.", "Our own script averages the atoms' charges, and gives any maximum of the density on a bond between two like atoms of a non-metal or metalloid to those atoms."], "structure": {"cell": {"a": 4.078, "c": 30.795}, "sites": [["Ce", "6c", 0, 0, 0.1224], ["Mg", "6c", 0, 0, 0.3021], ["P", "6c", 0, 0, 0.3894], ["N", "6c", 0, 0, 0.1941]], "relaxed_in": "r²SCAN", "starting_structure": "a calculated one, made by putting other elements into a structure from the Materials Project or the Crystallography Open Database and relaxing it with the learned potential PET-OMat"}, "values": {"mean_charges_e": {"Ce": 1.99, "Mg": 1.61, "P": -2.12, "N": -1.47}, "mean_basin_volumes_Å3": {"Ce": 18.2, "Mg": 6.1, "P": 34.4, "N": 15.3}}, "ground_state": {"method": "r²SCAN", "program": "our DFT code", "energy_above_hull_meV_per_atom": 55, "magnetic_order": "none"}, "notes_on_the_results": {"notes": ["The remaining notes are on the crystal's structure and ground state.", "At its size, the gap in r²SCAN is typically 20 to 40% too narrow, by our tests, and can be under half the real one."]}, "run_times": {"this_property": ["Our DFT code, r²SCAN single point with Bader charges (8 atoms, 338 k-points): 31 s on 4 vCPUs (Intel Xeon)."]}}